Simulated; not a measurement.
{"formula": "Pr6Si4S17", "space_group": "P-1", "property": "band gap", "method": {"name": "HSE06, without phonons or spin–orbit coupling", "program": "our DFT code", "known_error": "In our tests on six semiconductors with 4f electrons in the core, HSE06's gap was narrower than the measured one, mostly an edge of absorption, by 0.35 eV on average and by up to 0.6."}, "notes": ["HSE06's band edges were sought on its k-mesh, at points where the ground state's bands lie at or near their edges, and where its own levels pointed to a narrower gap. So a place that symmetry doesn't fix is usually taken from those bands, and is only rough.", "Real 4f levels can lie within the gap, and absorb light below it.", "Coordinates of k are in the reciprocal axes of the conventional cell.", "The remaining notes are on the crystal's structure and ground state.", "Pr is calculated as trivalent, with its 4f electrons held in the core, so their moment and levels are left out. Its PAW file is pslibrary's, regenerated with an added f projector that was set by agreement with VASP."], "values": {"band_gap_eV": 3.47, "gap_type": "indirect, but nearly direct", "valence_top_at": "near k = (−0.09, 0.31, 0.55)", "conduction_bottom_at": "near k = (0.17, −0.24, 0.02)", "least_direct_gap_eV": 3.5, "least_direct_gap_at": "near k = (0.17, −0.24, 0.02)"}, "structure": {"cell": {"a": 9.025, "b": 10.056, "c": 14.354, "alpha": 81.99, "beta": 86.97, "gamma": 89.36}, "sites": [["Pr", "2i", 0.0195, 0.2683, 0.4605], ["Pr", "2i", 0.0843, 0.58, 0.1661], ["Pr", "2i", 0.106, 0.8851, 0.8168], ["Pr", "2i", 0.3326, 0.9115, 0.3425], ["Pr", "2i", 0.3696, 0.5655, 0.6753], ["Pr", "2i", 0.4475, 0.2386, 0.0014], ["Si", "2i", 0.2311, 0.9379, 0.0989], ["Si", "2i", 0.2492, 0.9998, 0.584], ["Si", "2i", 0.251, 0.5601, 0.9232], ["Si", "2i", 0.2753, 0.5578, 0.3944], ["S", "2i", 0.0107, 0.8729, 0.1144], ["S", "2i", 0.016, 0.9942, 0.6225], ["S", "2i", 0.0427, 0.6478, 0.9523], ["S", "2i", 0.0679, 0.6439, 0.7215], ["S", "2i", 0.1086, 0.7, 0.3455], ["S", "2i", 0.1852, 0.4808, 0.5315], ["S", "2i", 0.2476, 0.1127, 0.1672], ["S", "2i", 0.257, 0.3862, 0.8521], ["S", "2i", 0.2964, 0.8088, 0.5416], ["S", "2i", 0.3017, 0.4122, 0.3032], ["S", "2i", 0.3075, 0.1328, 0.4621], ["S", "2i", 0.3204, 0.9815, 0.9574], ["S", "2i", 0.3402, 0.5013, 0.0564], ["S", "2i", 0.3543, 0.0301, 0.7061], ["S", "2i", 0.3671, 0.7835, 0.1662], ["S", "2i", 0.3826, 0.7114, 0.8395], ["S", "2i", 0.4816, 0.6529, 0.3977]], "relaxed_in": "r²SCAN", "starting_structure": "a calculated one from the Materials Project"}, "ground_state": {"method": "r²SCAN", "program": "our DFT code", "energy_above_hull_meV_per_atom": 6, "band_gap_eV": 2.86, "magnetic_order_without_4f_moments": "none"}, "notes_on_the_results": {"notes": ["At their nearest, the two edges' k-points lie 0.21 Å⁻¹ apart."]}, "run_times": {"this_property": ["Our DFT code, HSE06 single point with band energies (54 atoms, 4 k-points, bands at 8 k-points): 19 min on 32 vCPUs (Intel Xeon)."]}}